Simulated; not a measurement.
{"subject": "Diffusion of one Ni adatom at a B step (with a triangular microfacet) of Pt(111)", "series": ["Adatoms at a B step (with a triangular microfacet) of Pt(111), in which the adatom changes", "Ni adatoms at a B step (with a triangular microfacet) of metals' close-packed faces, in which the substrate's metal changes"], "substrate": "The cell has Pt₉₆ and one adatom, in 11.08 × 13.00 Å at 90°, and is 25.1 Å high. It was cut from the fcc crystal (a = 3.918 Å in PBEsol), with close-packed rows along x, and its lowest 48 atoms are held. The slab is the vicinal (3 3 2) face, whose straight steps have no kinks and lie only five or six rows apart. The clean slab was relaxed in each semilocal method, also from one random shake, which found nothing lower by over 0.02 eV. No other reconstruction was tried, whatever the real face does.", "method": {"PBEsol": "Plane-wave PAW in the DFT code, with a cutoff of 420 eV (the middle of a smooth one), 3 × 3 k-points centred on Γ, Gaussian smearing of 0.15 eV extrapolated to zero, and a dipole correction. Spin is collinear, with a free moment. Each site and saddle is converged to 0.03 eV/Å on DFT's own forces, and each saddle's DFT curvature along its path is negative or nearly zero, unless a doubt says otherwise. Forces had an SCF tolerance of 1e-6 eV an atom, which is looser than the default. Each energy had the default, and the program's search for lower electronic states. In a magnetic slab that search keeps the order of the slab's moments.", "r²SCAN+rVV10": "Converged in the same way at its own lattice constant (+0.2%), with a cutoff of 570 eV. Its points began at PBEsol's, and it had no search of its own for other sites or paths.", "RPBE": "Converged in the same way at its own lattice constant (+1.9%), with a cutoff of 420 eV. Its points began at PBEsol's, and it had no search of its own for other sites or paths.", "search": "The learned potential PET-OMat-S v1.0.0, corrected to this case's 33 PBEsol points, proposed the structures. From 18 unlike places it found 8 sites and traced 6 paths between sites, and 3 exchanges with one surface atom, of which DFT followed the lowest if it came within about 0.6 eV of the hops. Every energy here is DFT's, but which sites a saddle joins, and the stability of each point in other directions, rest on that corrected potential.", "left_out": "The energies have no zero-point or thermal part, and no spin–orbit coupling. The cell is neutral, and the surface has no defects but those named."}, "known_errors": ["Against 5 measured barriers along steps, r²SCAN+rVV10's median error is 35% (0.27 eV), and against 10 measured Ehrlich–Schwoebel barriers it is 0.15 eV (120% of their mean size), with 0.68 eV the worst. PBEsol's are 39% and 136%, and RPBE's 30% and 98%. Always guessing the median measured value would err by 18% and 0.05 eV (44%), so both miss our marks. It was noticed afterwards that one measured descent probably counts from a trap at the step's brink. Counted so, r²SCAN+rVV10's median error falls to 0.10 eV (85%), which still misses. Real steps have kinks, at which descent can be easier. On flat faces, mostly of metals, r²SCAN+rVV10's barriers have a median error of 26% against 87 measurements, which misses our mark of 20%.", "Against 26 measured adsorption energies of metal atoms, nearly all on metals, r²SCAN+rVV10's median error is 26% (0.53 eV; always guessing the measured median gives 15%), and it binds too strongly in 21. That misses our mark of 10%.", "A harder search from other starts, begun on another potential, was made for 7 random cases of this sort (1 slower one had not ended, and may do worse). It changed none of 27 barriers by over 0.03 eV, and 1 more had a value in only one of the searches. Rearranged structures are only met by chance, and it met one over 0.1 eV below the usual search's lowest in none of those cases.", "In 4 random cases at steps, one more layer with a finer k-mesh and more vacuum changed barriers by a mean of 0.02 eV (4% of their mean size) and at most 0.05 eV, and adsorption energies by a mean of 0.01 eV (1% or less of their mean size) and at most 0.01 eV. It changed one case's Ehrlich–Schwoebel barriers by more, from +0.09 to -0.06 eV by a hop, and from -0.07 to -0.16 by exchange. Wider terraces weren't tried. "], "meanings": "An adsorption energy is from the clean slab and the free atom, and is negative where the atom binds. The terrace's hop runs along the step, between the first and second rows behind the edge's own. A barrier for descending counts from the lowest site at the brink, or from the terrace's if the brink has none. An Ehrlich–Schwoebel barrier is the descent's saddle less that of the terrace's hop. In an exchange the adatom takes the place of an atom of the edge, and pushes it out to the step's foot. Exchange on the terrace and along the foot isn't covered, though on some (100) faces it is the terrace's easier move.", "doubts": ["Some of these results are doubtful; see the notes after them."], "energies_eV": {"barrier for hopping on the terrace": {"PBEsol": 0.25, "r²SCAN+rVV10": 0.285, "RPBE": 0.239}, "barrier for hopping along the step's foot": {"PBEsol": 0.388, "r²SCAN+rVV10": 0.343, "RPBE": 0.286}, "barrier for descending by a hop": {"PBEsol": 0.621, "r²SCAN+rVV10": 0.623, "RPBE": 0.53}, "Ehrlich–Schwoebel barrier, by a hop": {"PBEsol": 0.308, "r²SCAN+rVV10": 0.431, "RPBE": 0.286}, "barrier for descending by exchange": {"PBEsol": 0.698, "r²SCAN+rVV10": 0.592, "RPBE": 0.65}, "Ehrlich–Schwoebel barrier, by exchange": {"PBEsol": 0.386, "r²SCAN+rVV10": 0.4, "RPBE": 0.406}, "energy at the step's foot, from the terrace": {"PBEsol": -0.724, "r²SCAN+rVV10": -0.628, "RPBE": -0.476}, "adsorption energy at the step's foot": {"PBEsol": -5.02, "r²SCAN+rVV10": -4.723, "RPBE": -3.769}}, "agreement_between_methods": ["The barrier for hopping along the step's foot spans 0.102 eV among these 3 methods, or 30% of their mean size.", "The adsorption energy at the step's foot spans 1.251 eV among these 3 methods, or 28% of their mean size.", "Of descent by a hop and descent by exchange, descent by a hop is lower in PBEsol and RPBE, while descent by exchange is lower in r²SCAN+rVV10.", "They agree on the sign of each energy that more than one of them gives."], "rates_per_second": {"about": "At 25, 100, 250 and 400 °C, for crossing one copy of that saddle from the site that its barrier counts from, by transition-state theory with no tunnelling or recrossing. Every method takes PBEsol's prefactors, which treat the adatom alone, on a held slab, as a quantum harmonic oscillator. The prefactors haven't been checked against measurements, and an error of 0.1 eV in a barrier changes a rate 49-fold at 25 °C and 5.6-fold at 400 °C.", "hopping on the terrace": {"prefactor": "3.0e12, 3.0e12, 3.0e12, 3.0e12 (from vibrations of 3.7, 4.2 and 6.9 THz at the site, and 5.2 and 7.0 THz across the saddle)", "PBEsol": "1.8e8, 1.3e9, 1.2e10, 4.1e10", "r²SCAN+rVV10": "4.6e7, 4.3e8, 5.5e9, 2.2e10", "RPBE": "2.8e8, 1.8e9, 1.5e10, 4.9e10", "fastest_over_slowest": "6, 4.2, 2.8, 2.2"}, "hopping along the step's foot": {"prefactor": "2.0e12, 2.0e12, 2.1e12, 2.1e12 (from vibrations of 2.7, 4.5 and 6.5 THz at the site, and 5.8 and 6.7 THz across the saddle)", "PBEsol": "5.6e5, 1.2e7, 3.8e8, 2.6e9", "r²SCAN+rVV10": "3.3e6, 4.8e7, 1.0e9, 5.6e9", "RPBE": "3.0e7, 2.8e8, 3.6e9, 1.5e10", "fastest_over_slowest": "53, 24, 9.6, 5.8"}, "descending by a hop": {"prefactor": "3.1e12, 3.1e12, 3.1e12, 3.1e12 (from vibrations of 4.0, 4.1 and 6.9 THz at the site, and 5.5 and 6.6 THz across the saddle)", "PBEsol": "1.0e2, 1.3e4, 3.2e6, 7.0e7", "r²SCAN+rVV10": "9.2e1, 1.2e4, 3.1e6, 6.8e7", "RPBE": "3.4e3, 2.2e5, 2.4e7, 3.4e8", "fastest_over_slowest": "37, 18, 7.9, 5"}, "descending by exchange": {"prefactor": "3.0e12, 3.0e12, 3.0e12, 3.0e12 (assumed to be that for hopping on the terrace, so these rates may be tenfold off or more)", "PBEsol": "4.8e0, 1.1e3, 5.7e5, 1.8e7", "r²SCAN+rVV10": "3.0e2, 3.1e4, 6.0e6, 1.1e8", "RPBE": "3.1e1, 5.1e3, 1.7e6, 4.1e7", "fastest_over_slowest": "62, 27, 10, 6.2"}}, "sites_and_saddles_in_PBEsol": {"terrace site": {"nearest_neighbours_A": "2 Pt at 2.40, 1 Pt at 2.42", "distance_beyond_the_edge's_row_A": -2.96, "height_over_the_edge's_row_A": 1.93, "most_displaced_atom_of_the_slab": "Pt, by 0.09 Å", "adatom's_Bader_charge_e": 0.38, "adatom's_Hirshfeld_moment_muB": 0.9, "cell's_moment_muB": 1.6, "change_in_the_work_function_eV": -0.42, "atoms_around_the_adatom_A": "Ni 0.00 0.00 0.00; Pt 1.46 0.99 -1.63; Pt -1.46 0.99 -1.63; Pt 0.00 -1.35 -2.01; Pt 0.00 3.24 -1.38; Pt 2.78 -1.33 -2.04; Pt -2.79 -1.33 -2.04"}, "saddle on the terrace": {"energy_over_the_terrace_site_eV": 0.25, "nearest_neighbours_A": "2 Pt at 2.34", "distance_beyond_the_edge's_row_A": -3.42, "height_over_the_edge's_row_A": 1.92, "most_displaced_atom_of_the_slab": "Pt, by 0.15 Å", "adatom's_Bader_charge_e": 0.38, "adatom's_Hirshfeld_moment_muB": 0.87, "cell's_moment_muB": 1.45, "change_in_the_work_function_eV": -0.39, "adatom's_rough_share_of_the_motion_along_the_path": 0.92, "atoms_around_the_adatom_A": "Ni 0.00 0.00 0.00; Pt -0.79 -0.93 -2.00; Pt 0.73 1.54 -1.61; Pt 2.00 -0.85 -1.85; Pt -2.07 1.38 -1.47; Pt 0.66 -3.17 -2.34; Pt -0.75 3.73 -1.30; Pt 3.46 1.44 -1.56; Pt -3.53 -0.87 -1.95; Pt 0.65 0.36 -4.06"}, "site at the brink": {"energy_over_the_terrace_site_eV": -0.062, "nearest_neighbours_A": "3 Pt at 2.40", "distance_beyond_the_edge's_row_A": -0.63, "height_over_the_edge's_row_A": 1.83, "most_displaced_atom_of_the_slab": "Pt, by 0.11 Å", "adatom's_Bader_charge_e": 0.32, "adatom's_Hirshfeld_moment_muB": 0.65, "cell's_moment_muB": 1.03, "change_in_the_work_function_eV": -0.38, "atoms_around_the_adatom_A": "Ni 0.00 0.00 0.00; Pt 0.00 -1.37 -1.96; Pt 1.46 0.99 -1.63; Pt -1.46 0.99 -1.63; Pt 2.78 -1.35 -1.96; Pt -2.78 -1.35 -1.96"}, "saddle of the descent by a hop": {"energy_over_the_terrace_site_eV": 0.558, "nearest_neighbours_A": "2 Pt at 2.32", "distance_beyond_the_edge's_row_A": 0.98, "height_over_the_edge's_row_A": 1.52, "most_displaced_atom_of_the_slab": "Pt, by 0.19 Å", "adatom's_Bader_charge_e": 0.32, "adatom's_Hirshfeld_moment_muB": 0.98, "cell's_moment_muB": 2.05, "change_in_the_work_function_eV": -0.35, "adatom's_rough_share_of_the_motion_along_the_path": 0.97, "atoms_around_the_adatom_A": "Ni 0.00 0.00 0.00; Pt 1.55 -0.65 -1.59; Pt -1.55 -0.65 -1.59; Pt 0.00 0.81 -3.35; Pt 0.00 -2.89 -1.95; Pt -2.78 0.86 -3.42; Pt 2.78 0.86 -3.42; Pt 2.78 -2.97 -1.94; Pt -2.78 -2.97 -1.94"}, "saddle of the descent by exchange": {"energy_over_the_terrace_site_eV": 0.635, "nearest_neighbours_A": "1 Pt at 2.30, 1 Pt at 2.39, 1 Pt at 2.40", "distance_beyond_the_edge's_row_A": -0.78, "height_over_the_edge's_row_A": 1.25, "most_displaced_atom_of_the_slab": "Pt, by 1.11 Å, with its neighbours 1 Ni at 2.30, 2 Pt at 2.55 Å", "adatom's_Bader_charge_e": 0.35, "adatom's_Hirshfeld_moment_muB": 0.75, "cell's_moment_muB": 1.6, "change_in_the_work_function_eV": -0.12, "adatom's_rough_share_of_the_motion_along_the_path": 0.41, "atoms_around_the_adatom_A": "Ni 0.00 0.00 0.00; Pt -0.01 2.09 -0.95; Pt 1.43 -1.33 -1.38; Pt -1.45 -1.32 -1.38; Pt 2.68 1.03 -1.04; Pt -2.70 1.03 -1.04; Pt -0.01 0.12 -3.32; Pt -0.01 -3.58 -1.76; Pt 1.46 2.51 -3.00; Pt -1.48 2.52 -3.00"}, "site at the step's foot": {"energy_over_the_terrace_site_eV": -0.724, "nearest_neighbours_A": "1 Pt at 2.38, 2 Pt at 2.57, 2 Pt at 2.58", "distance_beyond_the_edge's_row_A": 2.3, "height_over_the_edge's_row_A": -0.18, "most_displaced_atom_of_the_slab": "Pt, by 0.27 Å", "adatom's_Bader_charge_e": 0.35, "adatom's_Hirshfeld_moment_muB": 0.62, "cell's_moment_muB": 1.1, "change_in_the_work_function_eV": -0.07, "atoms_around_the_adatom_A": "Ni 0.00 0.00 0.00; Pt 0.00 -0.83 -2.23; Pt 1.37 -2.17 -0.21; Pt -1.37 -2.17 -0.21; Pt 1.38 1.55 -1.53; Pt -1.38 1.55 -1.53; Pt 2.79 -0.73 -2.00; Pt -2.79 -0.73 -2.00; Pt 0.00 3.86 -1.25"}, "saddle along the step's foot": {"energy_over_the_terrace_site_eV": -0.336, "nearest_neighbours_A": "1 Pt at 2.37, 1 Pt at 2.38, 1 Pt at 2.54, 1 Pt at 2.55", "distance_beyond_the_edge's_row_A": 2.26, "height_over_the_edge's_row_A": -0.14, "most_displaced_atom_of_the_slab": "Pt, by 0.15 Å", "adatom's_Bader_charge_e": 0.39, "adatom's_Hirshfeld_moment_muB": 0.91, "cell's_moment_muB": 1.85, "change_in_the_work_function_eV": -0.14, "adatom's_rough_share_of_the_motion_along_the_path": 0.83, "atoms_around_the_adatom_A": "Ni 0.00 0.00 0.00; Pt 0.00 -2.37 -0.18; Pt 0.00 1.68 -1.70; Pt -1.40 -0.72 -2.00; Pt 1.40 -0.72 -2.00; Pt -2.77 -2.26 -0.24; Pt 2.77 -2.27 -0.24; Pt -2.78 1.61 -1.68; Pt 2.78 1.61 -1.68; Pt 0.00 -3.17 -2.67"}}, "clean_surface": {"work_function_eV": {"PBEsol": 5.6, "r²SCAN+rVV10": 5.59, "RPBE": 5.34}, "largest_Hirshfeld_moment_of_an_atom_muB": {"PBEsol": 0.0, "r²SCAN+rVV10": 0.35, "RPBE": 0.0}}, "free_atom": {"moment_muB": {"PBEsol": 2.0, "r²SCAN+rVV10": 2.0, "RPBE": 2.0}}, "notes_on_the_results": {"doubts": ["For the clean slab, the program warned in RPBE that it couldn't rule out a lower magnetic state.", "The clean slab is magnetic in r²SCAN+rVV10 (up to 0.35 μB on an atom), but not in PBEsol and RPBE. That magnetism may be an error of the functional, which its values then carry."]}, "run_times": ["r²SCAN+rVV10 relaxation of a bulk metal in the DFT code (1 atoms): 10 s on 8 vCPUs (AMD EPYC).", "r²SCAN+rVV10 relaxation of a clean slab (96 atoms): 3,255 s on 16 vCPUs (AMD EPYC).", "PBEsol relaxation of a bulk metal in the DFT code (1 atoms): 7 s on 8 vCPUs (AMD EPYC).", "PBEsol relaxation of a clean slab, 2 runs (96 atoms): 137 to 415 s each on 16 vCPUs (AMD EPYC).", "search for sites and paths on the learned potential PET-OMat-S v1.0.0 (97 atoms): 249 s on 8 vCPUs (AMD EPYC).", "PBEsol single points that steer the search in the DFT code, 8 runs (97 atoms): 174 to 650 s each on 16 vCPUs (AMD EPYC, AMD EPYC 9755, Intel Xeon, Intel Xeon 6975P-C).", "search for sites and paths on the learned potential PET-OMat-S v1.0.0, corrected to the DFT points so far, 2 runs (97 atoms): 235 to 340 s each on 8 vCPUs (AMD EPYC).", "PBEsol points that settle a minimum, and its search for lower states, in the DFT code, 3 runs (97 atoms): 432 to 1,068 s each on 16 vCPUs (AMD EPYC, Intel Xeon).", "PBEsol points that settle a saddle, and its search for lower states, in the DFT code, 4 runs (97 atoms): 628 to 1,789 s each on 16 vCPUs (AMD EPYC, Intel Xeon).", "PBEsol single point of a clean slab, with the search for lower states, in the DFT code (96 atoms): 382 s on 16 vCPUs (AMD EPYC).", "PBEsol states of a free atom in the DFT code (1 atoms): 58 s on 8 vCPUs (AMD EPYC).", "PBEsol single points for the adatom's vibrations in the DFT code, 6 runs (97 atoms): 693 to 1,430 s each on 16 vCPUs (AMD EPYC, AMD EPYC 9755, Intel Xeon).", "r²SCAN+rVV10 single point of a clean slab, with the search for lower states, in the DFT code (96 atoms): 2,962 s on 16 vCPUs (AMD EPYC).", "r²SCAN+rVV10 states of a free atom in the DFT code (1 atoms): 123 s on 8 vCPUs (AMD EPYC).", "r²SCAN+rVV10 points that settle a minimum, and its search for lower states, in the DFT code, 3 runs (97 atoms): 1,100 to 3,211 s each on 32 vCPUs (AMD EPYC, Intel Xeon).", "r²SCAN+rVV10 points that settle a saddle, and its search for lower states, in the DFT code, 4 runs (97 atoms): 1,615 to 9,681 s each on 32 vCPUs (AMD EPYC, Intel Xeon).", "RPBE relaxation of a bulk metal in the DFT code (1 atoms): 8 s on 8 vCPUs (AMD EPYC).", "RPBE relaxation of a clean slab, 2 runs (96 atoms): 187 to 917 s each on 16 vCPUs (AMD EPYC).", "RPBE single point of a clean slab, with the search for lower states, in the DFT code (96 atoms): 1,098 s on 16 vCPUs (AMD EPYC).", "RPBE states of a free atom in the DFT code (1 atoms): 18 s on 8 vCPUs (AMD EPYC).", "RPBE points that settle a minimum, and its search for lower states, in the DFT code, 3 runs (97 atoms): 479 to 1,715 s each on 16 vCPUs (AMD EPYC, Intel Xeon).", "RPBE points that settle a saddle, and its search for lower states, in the DFT code, 4 runs (97 atoms): 841 to 2,466 s each on 16 vCPUs (Intel Xeon)."]}